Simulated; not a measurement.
{"formula": "Mg2Co3O8", "space_group": "P-1", "property": "orbital make-up of the electronic states", "method": {"name": "r²SCAN+U (U = 2.3 eV on Co), with Löwdin's projections of the states", "program": "our DFT code", "known_error": "In our tests on eleven compounds of Cr to Ni, VASP's U, which acts on other orbitals than our DFT code's, gave the d states 1 to 9 points more of the valence edge, in one made the lowest empty state another band's, and moved the d states' centre up by up to 0.4 eV and the anion's p down by up to 0.6 in the five where those were compared, while another choice of orbitals often changes a share by 10 to 60% of itself."}, "notes": ["Our DFT code projects the states on free atoms' orbitals, made orthogonal by Löwdin's method, and our own script averages over energy, so counts and shares are approximate.", "A shell's centre is the mean energy of the middle 80% of its filled states, over all its element's atoms, and its marks are the means around their 10% and 90% points. Its count includes its share of the bonds, so a formally empty shell has one too.", "What a shell has below the lowest energy that is counted, as in the 2s bands of N, O and F, is left out, so its count can be short.", "Energies are from the valence-band top, and states are counted down to −12 eV. A shell may have gaps between its marks, so its centre is a mean and needn't be a level. Weight in a distant band can pull a mark far out, and the centre too.", "The U lowers the filled states of the shell that it acts on and raises the empty ones, so these figures depend on its size.", "The shares of the highest filled and the lowest empty state are means over any states that are degenerate with them. Those within 0.3 eV can differ, since a flatter band nearby can outweigh that state.", "The rest of the states lies in shells that aren't named, such as most elements' outer s, or in no orbital, as between the atoms. Most metals' empty p shells aren't projected on, so their neighbours' counts and shares take in part of that weight.", "The remaining notes are on the crystal's structure and ground state.", "In our tests on oxides, the gap in r²SCAN with a U missed measured ones by 0.5 eV on average, and was about as often too wide as too narrow.", "r²SCAN+U can choose the wrong magnetic order, or give one to a crystal that really has none.", "With a U, an order of the d orbitals can distort a crystal far more than it really does."], "caution": "The crystal's structure or ground state is in some doubt; see the notes after the results.", "values": {"filled_shells": {"Co 3d": {"electrons_per_atom": 6.9, "centre_eV": -3.26, "lower_mark_eV": -5.8, "upper_mark_eV": -0.7}, "O 2p": {"electrons_per_atom": 5.0, "centre_eV": -2.85, "lower_mark_eV": -5.5, "upper_mark_eV": -0.5}}, "shares_within_0.3_eV_of_the_valence_band_top_percent": {"O 2p": 74, "Co 3d": 25, "the rest": 1}, "shares_within_0.3_eV_of_the_conduction_band_bottom_percent": {"Co 3d": 72, "O 2p": 26, "the rest": 2}, "shares_of_the_highest_filled_state_percent": {"O 2p": 81, "Co 3d": 18, "the rest": 1}, "shares_of_the_lowest_empty_state_percent": {"Co 3d": 72, "O 2p": 26, "the rest": 2}}, "structure": {"cell": {"a": 4.752, "b": 5.6, "c": 5.744, "alpha": 61.2, "beta": 72.34, "gamma": 89.64}, "sites": [["Mg", "2i", 0.1602, 0.7207, 0.5518], ["Co", "1a", 0, 0, 0], ["Co", "2i", 0.4954, 0.2587, 0.9977], ["O", "2i", 0.0975, 0.6644, 0.2201], ["O", "2i", 0.1007, 0.1161, 0.2225], ["O", "2i", 0.4147, 0.1, 0.79], ["O", "2i", 0.4356, 0.5967, 0.7877]], "relaxed_in": "r²SCAN+U (U = 2.3 eV on Co)", "starting_structure": "a calculated one from the Materials Project"}, "ground_state": {"method": "r²SCAN+U", "program": "our DFT code", "energy_above_hull_meV_per_atom": 90, "magnetic_order": "antiferromagnetic"}, "notes_on_the_results": {"notes": ["The remaining notes are on the crystal's structure and ground state.", "The crystal's relaxation began in space group C2/m with 13 atoms in the primitive cell, and didn't keep that symmetry.", "Another structure of this formula, one from the Materials Project in space group P6_3mc, lies 12 meV per atom below the crystal.", "The electrons with a U may settle in several states, and this is the lowest that a search found in this cell."]}, "run_times": {"this_property": ["Our DFT code, r²SCAN+U single point with density of states (26 atoms, 90 k-points, 780-point k-mesh for the density of states, spin-polarised): 3.1 min on 16 vCPUs (AMD EPYC)."]}}